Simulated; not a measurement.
{"formula": "Na3Cr2P3S12", "space_group": "P2_1/c", "property": "magnetic ground state among collinear orders", "method": {"name": "r²SCAN", "program": "dft", "known_error": "On insulators without a U in our tests, it told rightly whether a magnet has a net moment or is an antiferromagnet in 124 of 135, missed measured ordered moments by 0.4 μB on average, and gave an order to 9 of 22 that really have none. Its competing phases and elements may have used any of our builds. Put on one zero, their energies agreed within 0.13 meV per atom in nine of ten, but about one magnetic run in fifty ended in another state."}, "notes": ["The moments are spins alone, and a site's is that within a sphere whose radius is about 0.4 of its atom's shortest bond.", "A label such as Cr1 counts that element's sites, in the structure's order."], "caution": "Some of these results are doubtful; see the notes after them.", "structure": {"cell": {"a": 9.797, "b": 11.287, "c": 19.361, "beta": 116.14}, "sites": [["Na", "4e", 0.2008, 0.0779, 0.1553], ["Na", "4e", 0.205, 0.0875, 0.4509], ["Na", "4e", 0.2955, 0.1174, 0.7969], ["Cr", "4e", 0.2866, 0.7317, 0.2111], ["Cr", "4e", 0.3, 0.7237, 0.4001], ["P", "4e", 0.0277, 0.6379, 0.2484], ["P", "4e", 0.2859, 0.7421, 0.5545], ["P", "4e", 0.4367, 0.1845, 0.6364], ["S", "4e", 0.1115, 0.564, 0.1782], ["S", "4e", 0.1224, 0.5575, 0.3544], ["S", "4e", 0.132, 0.6947, 0.7732], ["S", "4e", 0.1457, 0.6605, 0.5936], ["S", "4e", 0.16, 0.6704, 0.9538], ["S", "4e", 0.1995, 0.1436, 0.3004], ["S", "4e", 0.2122, 0.1943, 0.5907], ["S", "4e", 0.4094, 0.6449, 0.1414], ["S", "4e", 0.4156, 0.6293, 0.5255], ["S", "4e", 0.4563, 0.648, 0.3379], ["S", "4e", 0.4648, 0.6071, 0.7562], ["S", "4e", 0.4794, 0.6154, 0.9343]], "relaxed_in": "r²SCAN", "starting_structure": "a measured one from the Crystallography Open Database"}, "values": {"magnetic_order": "antiferromagnetic", "kind_of_order_is_decided_in_this_method": true, "net_moment_μB_per_formula_unit": 0.0, "site_moments_μB": {"Cr1": [2.72, -2.72], "Cr2": [2.72, -2.72], "S3": [0.04, -0.04], "S10": [0.04, -0.04]}, "list_of_orders": [{"order": "the ground state's order (spins opposed in none of the Cr1–Cr2 pairs at 3.60 Å, all at 6.10 Å, none of the Cr2–Cr2 pairs at 6.52 Å and none of the Cr1–Cr2 pairs at 7.59 Å)", "energy_meV_per_magnetic_atom": -4.5}, {"order": "spins opposed in none of the Cr1–Cr2 pairs at 3.60 Å, all at 6.10 Å, all of the Cr2–Cr2 pairs at 6.52 Å and all of the Cr1–Cr2 pairs at 7.59 Å", "energy_meV_per_magnetic_atom": -4.2}, {"order": "spins opposed in none of the Cr1–Cr2 pairs at 3.60 Å, all at 6.10 Å, all of the Cr2–Cr2 pairs at 6.52 Å and none of the Cr1–Cr2 pairs at 7.59 Å", "energy_meV_per_magnetic_atom": -4.2}, {"order": "parallel spins", "energy_meV_per_magnetic_atom": 0}, {"order": "spins opposed in all of the Cr1–Cr2 pairs at 3.60 Å, all at 6.10 Å, all of the Cr2–Cr2 pairs at 6.52 Å and none of the Cr1–Cr2 pairs at 7.59 Å", "energy_meV_per_magnetic_atom": 5.9}]}, "ground_state": {"method": "r²SCAN", "program": "dft", "energy_above_hull_meV_per_atom": 0}, "notes_on_the_results": {"notes": ["By their coarse meshes of k-points, the list's energies can be several meV off.", "Spins are parallel out to 3.60 Å, and opposed in all of the Cr1–Cr2 pairs at 6.10 Å and in none of the Cr2–Cr2 pairs at 6.52 Å. The spins form (1 0 −2) layers 2.2 to 3.0 Å apart, three up and three down.", "This is the lowest state found from 45 collinear starts. The list's distances and energies, per Cr, are from rougher runs with fewer k-points, on the structure relaxed from parallel spins. With the full k-points, and relaxed only where that promised a gain, this state lies 4.4 meV per Cr below parallel spins. Relaxing this order promised next to no gain, so its structure is the one to which the parallel start relaxed. The list leaves out further states, from −4.1 up.", "Without a U, the gap in r²SCAN of a compound with moments on an open d shell can be several times too narrow."]}}